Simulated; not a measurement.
{"formula": "Ca2I3Br", "space_group": "P-3m1", "property": "effective masses", "method": {"name": "r²SCAN+rVV10 without spin–orbit coupling or phonons, as the bare bands' conductivity masses, averaged over each edge's carriers at 300 K", "program": "The DFT code and BoltzTraP2 26.3.1", "known_error": "In our tests against HSE06 with spin–orbit coupling, r²SCAN's mean masses were 8% off for the electrons of 12 semiconductors and 13% off for the holes of nine, which were mostly too light."}, "notes": ["A carrier's mass is the harmonic mean over directions.", "The distance to the next band is the least at one k-point, among the states within 0.1 eV of the edge.", "Spin–orbit coupling on its heavy atoms can change the masses markedly.", "The remaining notes are on the crystal's structure and ground state.", "The gap of a halide in r²SCAN+rVV10 is typically 25 to 35% too narrow, by our tests.", "With spin–orbit coupling a gap in r²SCAN+rVV10 is usually too narrow, so it needn't be nearer the real one than the gap without."], "values": {"electron_mass_mₑ": 0.94, "electron_masses_by_direction_mₑ": {"in the ab plane": 0.69, "along c": 3.4}, "electron_density_of_states_mass_mₑ": 2.1, "effective_density_of_conduction_states_at_300_K_per_cm3": 7.9e+19, "conduction_bottom_at": "Γ", "distance_to_the_next_conduction_band_eV": 0.0, "hole_mass_mₑ": 1.1, "hole_masses_by_direction_mₑ": {"in the ab plane": 2.6, "along c": 0.52}, "hole_density_of_states_mass_mₑ": 1.5, "effective_density_of_valence_states_at_300_K_per_cm3": 4.8e+19, "valence_top_at": "Γ", "distance_to_the_next_valence_band_eV": 0.09}, "structure": {"cell": {"a": 8.8, "c": 6.911}, "sites": [["Ca", "1a", 0, 0, 0], ["Ca", "3e", 0.5, 0, 0], ["I", "6i", 0.1666, 0.8334, 0.2616], ["Br", "2d", "1/3", "2/3", 0.7886]], "relaxed_in": "r²SCAN+rVV10", "starting_structure": "a calculated one from the Alexandria database"}, "ground_state": {"method": "r²SCAN+rVV10", "program": "dft", "energy_above_hull_meV_per_atom": 7, "magnetic_order": "none"}, "notes_on_the_results": {"notes": ["Two bands meet at the conduction bottom, to within 5 meV."]}, "run_times": {"this_property": ["r²SCAN+rVV10 single point with band energies, 6 runs (12 atoms, 36 k-points): from 8 s (bands at 24 k-points) to 38 s (bands at 320 k-points) on 16 vCPUs, summing to 1.8 min.", "BoltzTraP2, band interpolation and Boltzmann transport (12 atoms, 6 bands, 445 irreducible k-points): 11 s on 4 vCPUs (Intel Xeon).", "Together these used 30 vCPU-minutes."]}}